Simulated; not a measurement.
{"formula": "LaPdScSe3", "space_group": "P2_1/m", "property": "quasiparticle band gap", "method": {"name": "G₀W₀ from HSE06 with the DFT code's correction for the incomplete basis and the self-energy's off-diagonal terms, without phonons or spin–orbit coupling", "program": "The DFT code, with the basis correction and the off-diagonal terms from", "known_error": "In our tests on 16 compounds of Ru, Pd, Os or Pt, G₀W₀ from HSE06 with the basis correction and the self-energy's diagonal alone missed 11 measured band gaps by 0.3 eV on average (by 53% in the median) and by 0.7 at worst, and was too wide in 10 and too narrow in 1. It lay from 0.14 eV above to 1.04 eV above the 5 measured optical gaps, which excitons can lower, and differed from them by 27% in the median. Spin–orbit coupling was included in 3 of those tests. So narrow a gap in HSE06 may give a larger error."}, "notes": ["Coordinates of k are in the reciprocal axes of the conventional cell."], "caution": "Some of these results are doubtful; see the notes after them.", "structure": {"cell": {"a": 7.57, "b": 3.976, "c": 9.378, "beta": 105.2}, "sites": [["La", "2e", 0.2262, 0.25, 0.2886], ["Pd", "2e", 0.0987, 0.25, 0.5985], ["Sc", "2e", 0.6908, 0.25, 0.1728], ["Se", "2e", 0.0747, 0.25, 0.8612], ["Se", "2e", 0.5723, 0.25, 0.8643], ["Se", "2e", 0.7027, 0.25, 0.4601]], "relaxed_in": "r²SCAN", "starting_structure": "a calculated one from the Alexandria database"}, "values": {"band_gap_eV": 0.39, "gap_type": "indirect", "valence_top_at": "Γ", "conduction_bottom_at": "zone-boundary point k = (0, 0, 0.5)", "least_direct_gap_eV": 0.49, "least_direct_gap_at": "zone-boundary point k = (0, 0, 0.5)", "numerical_error_eV": 0.25, "quasiparticle_weight_at_valence_top": 0.75, "quasiparticle_weight_at_conduction_bottom": 0.77, "gap_between_the_same_states_in_HSE06_eV": 0.22, "gap_between_the_same_states_with_bare_exchange_eV": 5.9}, "ground_state": {"method": "r²SCAN", "program": "dft", "energy_above_hull_meV_per_atom": 40, "band_gap_eV": 0.0, "magnetic_order": "none"}, "notes_on_the_results": {"notes": ["On 30 k-points, with the screening and the empty bands cut off at 100 eV, G₀W₀'s gap is an unconverged 0.05 eV between the two states that form the edges with the basis correction, but before the bands mix. Extrapolating the mesh, from 12 and 30 points, changes that by 0.00 eV. The DFT code's own correction for the incomplete basis, taken from two further runs on that finer mesh, one without it and one with it and with the program's own choice of bands and screening cutoff, changes it by +0.34 eV. The self-energy's off-diagonal terms, which let the bands mix, are from one more run on that mesh, with more bands, and change the gap by 0.00 eV. The numerical error is about ±0.25 eV, mostly from the basis. The basis's share of that error isn't measured for this crystal, but is taken as 40% of the correction, and at least 0.25 eV. That of the mixing is taken as 1% of the gap.", "A gap as narrow as HSE06's screens too strongly, and one step of GW from it is unreliable.", "HSE06 can mix the empty f levels of La with the d levels, which the off-diagonal terms can undo.", "The weights Z, the gaps between the same states and any remark on the bands' order are for the states before they mix.", "The compact d and f levels of La and Pd converge very slowly with the basis in GW, so where they form a band edge, the gap rests on the DFT code's correction for that basis, and may be off by a few tenths of an eV. Its accuracy isn't established for Pd, where the error may be larger.", "The quasiparticle equation is linearised, but for the off-diagonal terms' effect, which is the difference between its roots with and without them. The weights Z are from the runs without the basis correction.", "The DFT code gives the quasiparticle levels and their correction for the basis, and our own scripts extrapolate them in k-points and interpolate them onto a denser mesh of k-points.", "The remaining notes are on the crystal's structure and ground state.", "The ground state's bands, in r²SCAN, touch or overlap only slightly, and that functional can close a real gap."]}, "run_times": {"this_property": ["G₀W₀@HSE06 quasiparticle energies with their ground state (12 atoms, 12 k-points, 706 bands, 100 eV screening cutoff): 37 s on 16 vCPUs (Intel Xeon).", "G₀W₀@HSE06 quasiparticle energies with their ground state (12 atoms, 30 k-points, 706 bands, 100 eV screening cutoff): 59 s on 60 vCPUs (Intel Xeon).", "r²SCAN single point with band energies (12 atoms, 168 k-points, bands at 14 k-points): 9 s on 16 vCPUs (Intel Xeon).", "G₀W₀@HSE06 quasiparticle energies without the basis correction, with their ground state (12 atoms, 30 k-points, 706 bands, 100 eV screening cutoff): 2.9 min on 4 vCPUs (Intel Xeon).", "G₀W₀@HSE06 quasiparticle energies with the basis correction, with their ground state (12 atoms, 30 k-points, 476 bands, 100 eV screening cutoff): 2.7 min on 4 vCPUs (Intel Xeon).", "G₀W₀@HSE06 quasiparticle energies with the basis correction and off-diagonal terms, with their ground state (12 atoms, 30 k-points, 564 bands, 100 eV screening cutoff): 8.7 min on 4 vCPUs (Intel Xeon).", "Together these used 2.1 vCPU-hours."]}}